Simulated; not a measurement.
{"formula": "BaCa2Mg2", "space_group": "P4/mbm", "property": "plasma frequency and Fermi velocity", "method": {"name": "r²SCAN", "program": "The DFT code and BoltzTraP2 26.3.1", "known_error": "In our tests on 28 metals, its plasma frequencies missed the measured ones by 13% in the median and were mostly too high, most of all in the magnets Fe and FeSn, at 1.7 and 2.6 times the measured."}, "notes": ["BoltzTraP2 interpolated the bands from 980 irreducible k-points. The sums over the Fermi surface are at 300 K, without spin–orbit coupling. The plasma frequency is Drude's, unscreened. All electrons are taken to have one mean free path λ, which isn't calculated. Correlations that make electrons heavier are left out."], "structure": {"cell": {"a": 9.867, "c": 3.75}, "sites": [["Ba", "2a", 0, 0, 0], ["Ca", "4g", 0.129, 0.629, 0], ["Mg", "4h", 0.3352, 0.8352, 0.5]], "relaxed_in": "r²SCAN", "starting_structure": "a calculated one from the Alexandria database"}, "values": {"plasma_frequency_eV": 3.08, "rms_fermi_velocity_1e5_m_per_s": 3.83, "resistivity_times_mean_free_path_1e-16_ohm_m2": 21.5, "lowest_plasma_frequency_eV": 2.91, "highest_plasma_frequency_eV": 3.39, "resistivity_times_mean_free_path_along_best_axis_1e-16_ohm_m2": 18.2, "resistivity_times_mean_free_path_along_worst_axis_1e-16_ohm_m2": 23.6}, "ground_state": {"method": "r²SCAN", "program": "dft", "energy_above_hull_meV_per_atom": 48, "magnetic_order": "none"}, "notes_on_the_results": {"notes": ["The plasma frequency is 2.91 eV in the ab plane and 3.39 along c, with a root mean square of 3.08. On their own k-mesh, these sums have 0.90 states per eV and atom at the Fermi level.", "The resistivity times λ is 23.6 × 10⁻¹⁶ Ω m² in the ab plane and 18.2 along c, with a harmonic mean of 21.5."]}, "run_times": {"this_property": ["r²SCAN single point with band energies (10 atoms, 112 k-points, bands at 33 k-points): 38 s on 4 vCPUs (Intel Xeon).", "r²SCAN single point with band energies, 8 runs (10 atoms, 112 k-points): from 12 s (bands at 165 k-points) to 43 s (bands at 980 k-points) on 16 vCPUs (Intel Xeon), summing to 3.1 min.", "BoltzTraP2, band interpolation and Boltzmann transport, 5 runs (10 atoms, 10 bands): from 3 s (72 irreducible k-points) to 15 s (980 irreducible k-points) on 4 vCPUs (Intel Xeon), summing to 31 s.", "Together these used 55 vCPU-minutes."]}}